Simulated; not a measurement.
{"fragment": "TiCp", "formula": "TiC5H5", "abbreviations": {"Cp": "cyclopentadienyl, C5H5"}, "face": "γ-TiAl(110)", "about": "Part of a network of reactions for the thermal atomic layer deposition of TiAl on itself. The slab was cut from the crystal at rev-vdW-DF2's lattice (a = 2.808, c = 4.064 Å), and is 8.4 Å thick, with its lowest 57% of atoms held and Al outermost. Its indices are those of the usual four-atom cell, whose a is √2 times that one. In rev-vdW-DF2 it had the lowest surface energy, by only 1 to 3%, of 8 endings of 5 low-index faces that aren't polar, each in its smallest cell, at chemical potentials midway between those of the film's equilibria with its two neighbouring solids. In rev-vdW-DF2's tests of this slab with Cl, CO and an adatom, a finer k-mesh than the energies' moved an energy of adsorption by up to 0.02 eV (1.3%), a wider cell (where the site was the same) by 0.02 eV (1.4%), and more held layers by 0.09 eV (6.0%), where the percentages are of those energies' mean size. The film is taken to be this form of the crystal, though it may grow in another, or be amorphous. The clean slab has no moment in rev-vdW-DF2, but r²SCAN+rVV10 has a magnetic state that is 5 meV an atom lower, which isn't used.", "method": "Plane-wave PAW DFT. rev-vdW-DF2 made the structures and vibrations, from starts that learned potentials proposed, and r²SCAN+rVV10, optB88-vdW and RPBE are single points on those structures. optB88-vdW is close kin to rev-vdW-DF2, so their agreement shows little, and RPBE has no dispersion, so it binds large fragments too weakly. A star marks what is adsorbed. Each fragment is alone in its cell on a clean face, where a film that grows is crowded and rough. Energies are electronic, with no zero-point energy unless they say so. The slab is Al48Ti36, with its lowest 48 atoms held, in a cell of 1.37 nm² by 25 Å, with a dipole correction. Its k-mesh is 2×2 shifted for structures and 3×3 for energies, which are extrapolated from a Gaussian smearing of 0.2 eV. Each energy had a search for lower electronic states. rev-vdW-DF2's also tested for a magnet, and the other methods have spin only where it found one. Free molecules and solids were relaxed in rev-vdW-DF2 too, in cells and meshes of their own, and each method has one cutoff for them and the slab. Atoms count as bonded within 1.22 times the sum of their covalent radii plus 0.1 Å, and hollows of different stacking aren't told apart. Wavenumbers are with the slab held still, so by the reduced mass the stretch of a bond to one of its atoms is too low, by up to about half where that atom is much the lighter.", "search": "The learned potential PET-MAD relaxed 112 starts, which were made by docking it at random sites. It then tried 96 changes to the lowest. Another learned potential relaxed 144 more starts. DFT relaxed 5 of the proposed structures.", "known_errors": ["Against 9 binding energies of H, O and small molecules on Ru, Rh and Ir, derived from measurements, the mean absolute error was 0.33 eV (29% of the mean size) in rev-vdW-DF2, 0.49 (43%) in r²SCAN+rVV10, 0.33 (29%) in optB88-vdW and 0.29 (25%) in RPBE. In rev-vdW-DF2, all of them were too strong. RPBE's error is mostly that of NH₃ and two alkanes, which it binds too weakly or not at all. In rev-vdW-DF2, 7 differences between them of over 0.2 eV (0.61 on average) were 25% off, and 100% had the right sign. So rev-vdW-DF2 missed our pass mark (0.2 eV and 25%, with differences under 50% off and 85% right in sign). Trends between faces are barely tested. No measured case had a halogen, a precursor or a large ligand, or was on Mo or a compound.", "In all 26 whole reactions that were checked against tabulated enthalpies (of metal halides, carbonyls and RuO₄), all four methods put the way from the gaseous precursor to the film too far uphill, by a mean 1.6 to 1.9 eV a molecule (47% to 57% of the mean size). Their spread doesn't show this error, and how it's shared among the steps is unknown.", "A random 75 early fragments were searched again, about three times as hard and from another seed. In rev-vdW-DF2 that found a state over 0.1 eV lower (3% of a mean formation energy) in 6 of them, by at most 0.8 eV. The larger ones among them had had about 50 to 65 starts on PET-MAD, where later ones have 112."], "first_starts_that_became_something_else_on_PET-MAD": {"TiH(cyclo[CCHCHCHCH])*": 8}, "formation_energy_eV": {"reaction": "Ti(solid) + 5 CH4(g) → Ti(Cp)* + 7.5 H2(g)", "rev-vdW-DF2": 3.79, "r²SCAN+rVV10": 4.36, "optB88-vdW": 3.73, "RPBE": 4.85, "range": "1.12 eV, 27% of their mean size (0.63 eV without RPBE)", "signs": "agree"}, "in_rev-vdW-DF2": {"bonded": "Ti to 4 Al and 1 Ti", "bonds_to_the_slab_Å": {"Ti1–Ti(s)": [2.63], "Ti1–Al(s)": [2.78, 2.78, 2.79, 2.79]}, "own_bonds_Å": {"Ti1–C2": 2.34, "Ti1–C4": 2.34, "C2–C4": 1.43, "Ti1–C6": 2.36, "C4–C6": 1.43, "Ti1–C8": 2.38, "C6–C8": 1.42, "Ti1–C10": 2.38, "C2–C10": 1.43, "C8–C10": 1.42}, "bader_charge_e": 0.47, "bader_charges_e": {"Ti1": 1.01, "C2": -0.16, "C4": -0.17, "C6": -0.16, "C8": -0.14, "C10": -0.15}, "work_function_eV": {"clean": 4.29, "with_it": 4.12}, "d_band_centre_of_the_bonded_atoms_when_clean_eV": 1.13, "moment_of_the_cell_μB": 0.79, "largest_move_of_a_slab_atom_Å": 0.11, "wavenumbers_cm-1": "39 46 56 117 121 165 313 325 374 592 593 760 770 776 818 823 853 869 995 997 1045 1051 1108 1243 1340 1352 1412 1414 3126 3128 3141 3142 3152", "structure_Å": "Ti1 0.00 0.00 1.20; C2 -0.62 -0.98 3.24; H3 -1.18 -1.91 3.27; C4 0.80 -0.87 3.22; H5 1.51 -1.69 3.26; C6 1.12 0.52 3.21; H7 2.12 0.95 3.23; C8 -0.09 1.26 3.23; H9 -0.19 2.34 3.20; C10 -1.17 0.33 3.25; H11 -2.23 0.58 3.27; Ti(s) 0.00 -0.01 -1.43; Al(s) -2.11 1.38 0.03; Al(s) 2.11 1.38 0.03; Al(s) 2.10 -1.41 0.03; Al(s) -2.10 -1.41 0.03"}, "notes_on_the_results": {"doubts": ["It has a moment, but r²SCAN+rVV10 would make the whole slab a magnet. So that method ran without spin, and its energy includes rev-vdW-DF2's change with spin, of -0.03 eV."]}, "run_times": ["a search for a fragment's poses with the learned potential PET-MAD (95 atoms): 651 s on 16 vCPUs (AMD EPYC).", "relaxations with a learned potential, and not DFT (95 atoms): 22 s on one shared H100.", "rev-vdW-DF2 relaxation of a slab, 6 runs (84 to 95 atoms): 24 to 1,533 s each on 16 vCPUs (AMD EPYC, Intel Xeon).", "rev-vdW-DF2 single point on a slab, with a search for lower electronic states, 4 runs (84 to 95 atoms): 22 to 277 s each on 16 vCPUs (AMD EPYC).", "r²SCAN+rVV10 single point on a slab, with a search for lower electronic states, 2 runs (84 to 95 atoms): 85 to 153 s each on 16 vCPUs (AMD EPYC).", "optB88-vdW single point on a slab, with a search for lower electronic states, 2 runs (84 to 95 atoms): 35 to 337 s each on 16 vCPUs (AMD EPYC).", "RPBE single point on a slab, with a search for lower electronic states, 2 runs (84 to 95 atoms): 26 to 407 s each on 16 vCPUs (AMD EPYC).", "rev-vdW-DF2 force constants of an adsorbate by finite differences in the DFT code, 2 runs (95 atoms): 564 to 2,126 s each on 16 vCPUs (AMD EPYC, Intel Xeon)."]}